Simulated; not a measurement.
{"formula": "C", "crystal": "diamond", "space_group": "Fd-3m", "property": "how much a point defect lowers the lattice thermal conductivity", "of": {"defect": "Fe between the atoms", "charge": -2, "unpaired_electrons": 0, "masses_amu": {"Fe": 55.8}, "1e20_per_cm3_as_percent_of_the_atoms": 0.056}, "series": ["Defects between the atoms in diamond, at a charge of −2, as scatterers of heat", "Fe between the atoms in diamond, at each charge, as a scatterer of heat", "Fe between the atoms in different crystals, at a charge of −2, as a scatterer of heat"], "method": {"programs": "VASP 6.6.1 for the forces, phono3py 4.13 for three-phonon scattering and the Boltzmann equation, FourPhonon 1.3 for four-phonon scattering, and our own scripts for the sum over the three lowest branches, isotope scattering (by Tamura's formula), relaxations, force constants and T-matrix", "steps": ["The defect's spin and starting structure were taken from a separate search of ours in VASP, among several structures. By that search's energies in r²SCAN, set against HSE06's band edges, this is its stable charge for Fermi levels from 4.83 to 5.3 eV above the valence-band top, in a gap of 5.3 eV.", "It was relaxed in r²SCAN in supercells of 64 and 216 sites, and from r²SCAN's structure in HSE06 and in PBEsol in 64, each at that method's own lattice constants, in a uniform background charge. Since one k-point can distort a defect in the small supercell, r²SCAN relaxed it there with 4 symmetric ones, and the force that one alone then leaves was taken out of the other two methods' relaxations. Its distances and stretching constants are given for the large supercell in r²SCAN, and for the small one in the other two.", "In each of those, force constants were calculated for the guest and its first neighbours, and for any far-moved or spin-bearing atoms and their neighbours, by moves of ±0.02 Å, with symmetry used for equivalent atoms. HSE06 and PBEsol take the change from the small supercell to the large one from r²SCAN. Further out, to about 7 Å, the change in the force constants comes from the defect's strain and the pure crystal's third-order constants.", "Each phonon's rate of scattering is the T-matrix's, which holds to all orders for one defect in an endless crystal (after Mingo and others, 2010). It's averaged over the defect's orientations, multiplied by the concentration, and added to the phonon's other rates. A rate that is given for a frequency is a weighted mean over the phonons within about 12% of it, each scaled to it as the fourth power (or within about 20% and as the square, for the pure crystal's). So near a sharp resonance it can be far from the rate at that very frequency. Mass and bonds interfere, so their separate parts don't add up to the whole. A resonance here is a frequency at which one scattering channel's phase shift rises through an odd multiple of π/2, where that channel scatters as strongly as it can. It may be sharp or very broad, and is counted only if the shift goes on by at least 0.1π before it falls back. The shifts are found with the crystal's spectrum smoothed over about 0.2% of its highest frequency, so a resonance that needs a sharper feature of that spectrum, such as a flat band's edge, isn't counted. In 200 tests on coarser grids of frequencies and wavevectors, 96% gave the same result within 3%. In the others the lowest resonance moved by up to 60%, or was found on only one grid.", "The pure crystal was relaxed in each method, at 0 K and with no thermal expansion. HSE06's was relaxed in r²SCAN with the hybrid's change in the forces and stress added, as found in a supercell of 64 atoms.", "Its harmonic force constants come from moving each atom by ±0.02 Å, in r²SCAN in a supercell of 216 atoms. HSE06's and PBEsol's are those, plus the method's own difference from r²SCAN in 64 atoms. Each supercell has one k-point, away from Γ, and a cutoff of 420 eV.", "Its third- and fourth-order constants were fitted to the forces in small, randomly shaken supercells, in r²SCAN and in PBEsol. HSE06 has no fit of its own. It takes r²SCAN's, with the third order multiplied by 1.06, the ratio of the two methods' cubic forces in one shaken supercell.", "The conductivity is the lattice's alone, with three-phonon, four-phonon and natural isotope scattering, and is a mean over directions unless one is named. Relaxation times were summed over a mesh of 29,791 wavevectors, except in the three lowest branches, which our own script summed over 6,000 distinct ones that crowd towards Γ. There the three- and four-phonon rates are interpolated, with the three-phonon ones near Γ calculated on meshes two and four times as fine. For longer waves than were calculated, both are taken to fall as the square of the frequency. What the full solution of the Boltzmann equation adds to the relaxation times' result was taken from a mesh of 9,261 wavevectors, and the tunnelling between branches was added."], "known_error": "This method missed our pass mark against measurements at 300 K. For 11 impurities that give few free carriers, r²SCAN's added thermal resistivity is typically off by a factor of 1.6, either way, where the mark was 1.5. The worst three are off by 2.5 to 3, and the conductivity itself typically by 22%. Of 21 pairs of their samples that differ clearly, 15 are in the right order. A twelfth impurity gave no result. No interstitial is in that check. It's much worse for dopants that give free carriers. For five in Si, 3C-SiC and GaN, the measured added resistivity is typically four times r²SCAN's, and can be far more, probably because the carriers' own scattering is left out. So these values aren't those of a crystal with that many free carriers. The change in the force constants is cut off beyond the nearest atoms, in every method alike. Against r²SCAN's own forces for a frozen sound wave, on ten dopants, that put the bonds' part of the scattering off by about 10% in the middle of the acoustic band, and by a typical factor of 1.5 (2.7 at worst) at the lowest frequencies tested, either way. Against published calculations of 12 defects, r²SCAN's added resistivity is within 40% for nine. For three shallow dopants it's about two to four times smaller than theirs, which we haven't explained."}, "results": {"r²SCAN": {"mean_conductivity_at_300_K_without_free_carriers_W_per_m_K": {"pure": 2250, "1e17 per cm³": 2220, "1e18 per cm³": 1980, "1e19 per cm³": 1130, "1e20 per cm³": 380, "1e21 per cm³": 125}, "defects_per_cm3_that_lower_it_by": {"a tenth": 8e+17, "half": 1e+19}, "with_1e20_defects_per_cm3": {"fall_at_300_K_percent": 83, "added_thermal_resistivity_at_300_K_m_K_per_kW": 2.2, "conductivity_at_300_K_with_part_of_the_scattering_W_per_m_K": {"the change of the bonds alone, as if the guest had no mass": 532}, "other_conductivities_W_per_m_K": {"at 200 K": {"pure": 4770, "with_defects": 702}, "at 400 K": {"pure": 1540, "with_defects": 311}, "at 600 K": {"pure": 964, "with_defects": 276}, "with boundaries that limit free paths to 20 nm, at 300 K": {"pure": 77.9, "with_defects": 52.2}, "with boundaries that limit free paths to 100 nm, at 300 K": {"pure": 314, "with_defects": 111}, "with boundaries that limit free paths to 1000 nm, at 300 K": {"pure": 1220, "with_defects": 183}}, "below_which_half_of_the_heat_is_carried_by_relaxation_times_at_300_K": {"frequency_THz": {"pure": 14}, "free_path_nm": {"pure": 500}}, "mean_scattering_rates_of_phonons_at_300_K_per_ns": {"4 THz": {"by_the_defects": 2.3, "by_their_bonds_alone": 0.89, "in_the_pure_crystal": 4.3}, "6 THz": {"by_the_defects": 21, "by_their_bonds_alone": 5.2, "in_the_pure_crystal": 8.7}, "8 THz": {"by_the_defects": 330, "by_their_bonds_alone": 20, "in_the_pure_crystal": 13}, "12 THz": {"by_the_defects": 270, "by_their_bonds_alone": 130, "in_the_pure_crystal": 19}, "16 THz": {"by_the_defects": 250, "by_their_bonds_alone": 260, "in_the_pure_crystal": 21}, "24 THz": {"by_the_defects": 220, "by_their_bonds_alone": 210, "in_the_pure_crystal": 40}}}, "lowest_resonance": {"frequency_THz": 8.2}, "the_guest's_neighbours": [{"to": "1 C", "distance_Å": 1.68, "stretching_constant_eV_per_Å2": 36.9}, {"to": "2 C", "distance_Å": 1.79, "stretching_constant_eV_per_Å2": 22.1}, {"to": "1 C", "distance_Å": 1.8, "stretching_constant_eV_per_Å2": 20.9}, {"to": "2 C", "distance_Å": 1.85, "stretching_constant_eV_per_Å2": 19.2}, {"to": "1 C", "distance_Å": 1.87, "stretching_constant_eV_per_Å2": 16.5}], "principal_stiffnesses_against_moving_that_atom_alone_eV_per_Å2": {"Fe": [39.5, 56.2, 81.0]}}, "HSE06": {"mean_conductivity_at_300_K_without_free_carriers_W_per_m_K": {"pure": 2510, "1e17 per cm³": 2470, "1e18 per cm³": 2200, "1e19 per cm³": 1250, "1e20 per cm³": 424, "1e21 per cm³": 138}, "defects_per_cm3_that_lower_it_by": {"a tenth": 7.7e+17, "half": 9.8e+18}, "with_1e20_defects_per_cm3": {"fall_at_300_K_percent": 83, "added_thermal_resistivity_at_300_K_m_K_per_kW": 2.0, "conductivity_at_300_K_with_part_of_the_scattering_W_per_m_K": {"the change of the bonds alone, as if the guest had no mass": 608}, "other_conductivities_W_per_m_K": {"at 200 K": {"pure": 5440, "with_defects": 780}, "at 400 K": {"pure": 1700, "with_defects": 345}, "at 600 K": {"pure": 1060, "with_defects": 305}, "with boundaries that limit free paths to 20 nm, at 300 K": {"pure": 79.3, "with_defects": 53.8}, "with boundaries that limit free paths to 100 nm, at 300 K": {"pure": 323, "with_defects": 116}, "with boundaries that limit free paths to 1000 nm, at 300 K": {"pure": 1300, "with_defects": 193}}, "below_which_half_of_the_heat_is_carried_by_relaxation_times_at_300_K": {"frequency_THz": {"pure": 14}, "free_path_nm": {"pure": 580}}, "mean_scattering_rates_of_phonons_at_300_K_per_ns": {"4 THz": {"by_the_defects": 2.1, "by_their_bonds_alone": 0.8, "in_the_pure_crystal": 3.3}, "6 THz": {"by_the_defects": 19, "by_their_bonds_alone": 4.6, "in_the_pure_crystal": 6.9}, "8 THz": {"by_the_defects": 310, "by_their_bonds_alone": 18, "in_the_pure_crystal": 11}, "12 THz": {"by_the_defects": 290, "by_their_bonds_alone": 120, "in_the_pure_crystal": 17}, "16 THz": {"by_the_defects": 250, "by_their_bonds_alone": 260, "in_the_pure_crystal": 19}, "24 THz": {"by_the_defects": 210, "by_their_bonds_alone": 200, "in_the_pure_crystal": 38}}}, "lowest_resonance": {"frequency_THz": 8.2}, "the_guest's_neighbours": [{"to": "1 C", "distance_Å": 1.67, "stretching_constant_eV_per_Å2": 38.9}, {"to": "3 C", "distance_Å": 1.78, "stretching_constant_eV_per_Å2": 23.5}, {"to": "2 C", "distance_Å": 1.83, "stretching_constant_eV_per_Å2": 21.0}, {"to": "1 C", "distance_Å": 1.85, "stretching_constant_eV_per_Å2": 18.1}], "principal_stiffnesses_against_moving_that_atom_alone_eV_per_Å2": {"Fe": [40.8, 59.2, 85.1]}}, "PBEsol": {"mean_conductivity_at_300_K_without_free_carriers_W_per_m_K": {"pure": 2220, "1e17 per cm³": 2190, "1e18 per cm³": 1960, "1e19 per cm³": 1130, "1e20 per cm³": 379, "1e21 per cm³": 122}, "defects_per_cm3_that_lower_it_by": {"a tenth": 8.3e+17, "half": 1e+19}, "with_1e20_defects_per_cm3": {"fall_at_300_K_percent": 83, "added_thermal_resistivity_at_300_K_m_K_per_kW": 2.2, "conductivity_at_300_K_with_part_of_the_scattering_W_per_m_K": {"the change of the bonds alone, as if the guest had no mass": 529}, "other_conductivities_W_per_m_K": {"at 200 K": {"pure": 4770, "with_defects": 696}, "at 400 K": {"pure": 1510, "with_defects": 313}, "at 600 K": {"pure": 934, "with_defects": 277}, "with boundaries that limit free paths to 20 nm, at 300 K": {"pure": 79.5, "with_defects": 53.5}, "with boundaries that limit free paths to 100 nm, at 300 K": {"pure": 319, "with_defects": 113}, "with boundaries that limit free paths to 1000 nm, at 300 K": {"pure": 1210, "with_defects": 185}}, "below_which_half_of_the_heat_is_carried_by_relaxation_times_at_300_K": {"frequency_THz": {"pure": 14}, "free_path_nm": {"pure": 490}}, "mean_scattering_rates_of_phonons_at_300_K_per_ns": {"4 THz": {"by_the_defects": 2.6, "by_their_bonds_alone": 1.0, "in_the_pure_crystal": 4.1}, "6 THz": {"by_the_defects": 25, "by_their_bonds_alone": 6.2, "in_the_pure_crystal": 8.2}, "8 THz": {"by_the_defects": 380, "by_their_bonds_alone": 25, "in_the_pure_crystal": 13}, "12 THz": {"by_the_defects": 240, "by_their_bonds_alone": 160, "in_the_pure_crystal": 19}, "16 THz": {"by_the_defects": 240, "by_their_bonds_alone": 260, "in_the_pure_crystal": 22}, "24 THz": {"by_the_defects": 220, "by_their_bonds_alone": 210, "in_the_pure_crystal": 42}}}, "lowest_resonance": {"frequency_THz": 8.0}, "the_guest's_neighbours": [{"to": "1 C", "distance_Å": 1.68, "stretching_constant_eV_per_Å2": 36.9}, {"to": "3 C", "distance_Å": 1.8, "stretching_constant_eV_per_Å2": 21.3}, {"to": "2 C", "distance_Å": 1.83, "stretching_constant_eV_per_Å2": 21.4}, {"to": "1 C", "distance_Å": 1.84, "stretching_constant_eV_per_Å2": 18.9}, {"to": "2 C", "distance_Å": 2.03, "stretching_constant_eV_per_Å2": 5.7}], "principal_stiffnesses_against_moving_that_atom_alone_eV_per_Å2": {"Fe": [39.3, 55.2, 78.5]}}}, "agreement": "At 300 K, 1e20 of these defects per cm³ lower the mean conductivity by 83% in r²SCAN, 83% in HSE06 and 83% in PBEsol. So the methods agree closely on the added resistivity, whose largest value is 1.12 times the smallest. The lowest resonance is at 8.2 THz in r²SCAN, 8.2 THz in HSE06 and 8.0 THz in PBEsol.", "structure": {"host": {"cell_in_Å": {"r²SCAN": {"a": 3.561}, "HSE06": {"a": 3.543}, "PBEsol": {"a": 3.555}}, "sites_in_r²SCAN": [["C", "8a", 0.125, 0.125, 0.125]], "origin_choice": 2, "starting_structure": "a measured one from the Crystallography Open Database"}, "the_guest's_place_in_r²SCAN_as_fractions_of_the_cell": [0.58, 0.178, 0.07], "nearby_atoms_in_r²SCAN_in_Å_from_the_guest_with_x_along_a_and_y_in_the_plane_of_a_and_b": [["Fe", 0.0, 0.0, 0.0], ["C", -0.73, 1.07, -1.07], ["C", 0.02, 0.05, -1.79], ["C", 0.02, 1.79, -0.04], ["C", -1.74, -0.32, 0.33], ["C", 1.25, -1.24, -0.53], ["C", 1.25, 0.54, 1.25], ["C", -0.81, -1.19, 1.2], ["C", 0.19, -2.05, 0.23], ["C", 0.19, -0.23, 2.05], ["C", 2.08, -0.28, 0.28]]}, "notes": {"on all the methods": ["These values are for this defect alone, spread at random, with no clusters or precipitates. The higher concentrations may be far more than the crystal can dissolve.", "A charged defect comes with free carriers or with other defects that balance its charge, and their own scattering is left out, as is any heat that carriers conduct. For a shallow dopant, the free carriers can scatter more than the dopant does.", "Spin–orbit coupling is left out.", "In r²SCAN, the added resistivity at 1e20 per cm³ changes by 1.3% without the finest mesh of wavevectors, by relaxation times.", "In the small supercell, one k-point leaves a force of up to 0.31 eV/Å in r²SCAN on the structure that was relaxed with several. So the defect feels its periodic images strongly there, and the other methods' differences from r²SCAN are less sure.", "The pure crystal's own force constants and scattering rates were calculated once beforehand, in 65 core-hours, which the runs below leave out.", "VASP prints its BRMIX warning once in a charged cell's first, rough run, since that starts from neutral atoms' density. That one is harmless."]}, "run_times": ["r²SCAN relaxation in VASP (65 atoms): 284 s on 32 vCPUs (AMD EPYC).", "r²SCAN relaxation in VASP, 2 runs (65 to 217 atoms): 41 to 801 s each on 16 vCPUs (AMD EPYC, Intel Xeon).", "r²SCAN force constants in VASP, 6 runs (65 to 217 atoms): 762 to 2,340 s each on 16 vCPUs (AMD EPYC, Intel Xeon).", "the change in the force constants, and the supercell's stability, 4 runs: 1 to 2 s each on 4 vCPUs (AMD EPYC, Intel Xeon).", "the T-matrix, and the Boltzmann equation in phono3py, 3 runs: 276 to 422 s each on 16 vCPUs (AMD EPYC, Intel Xeon).", "the scattering's phase shifts, for any resonances, 3 runs: 54 to 95 s each on 16 vCPUs (AMD EPYC).", "HSE06 relaxation in VASP (65 atoms): 811 s on 16 vCPUs (AMD EPYC).", "HSE06 force constants in VASP (65 atoms): 10,259 s on 16 vCPUs (AMD EPYC).", "PBEsol relaxation in VASP (65 atoms): 49 s on 16 vCPUs (AMD EPYC).", "PBEsol force constants in VASP (65 atoms): 484 s on 16 vCPUs (Intel Xeon)."]}